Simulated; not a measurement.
{"formula": "Co5Si3", "space_group": "P6_3/mcm", "property": "magnetocrystalline anisotropy and orbital moments", "method": {"name": "r²SCAN with spin–orbit coupling, in the projected form, by second variation, summed by tetrahedra, without the spins' canting", "program": "dft", "known_error": "On 20 ferromagnetic metals in our tests, given their measured structures and orders, it had the measured easy direction for 16 and the anisotropy constant within a factor of two for 10, but another order can reverse its sign. r²SCAN has no unique form for spins that can tilt. On 60 random magnets with small cells, in the DFT code but with smearing, older PAW data and coarser k-meshes, the spin–orbit part in its multicollinear form, which we trust less, differed from the projected form's by a median of 21%, and had the other sign for 6."}, "notes": ["The anisotropy field is 2K/M, the magnetic hardness is √(K/μ₀M²), and the bound on the energy product is for a coercivity as large as that field.", "The anisotropy is for 0 K, and includes the dipolar energy. We haven't tested the orbital moments against measurements.", "An element's sites are numbered as they come in the structure.", "The remaining notes are on the crystal's structure and ground state.", "r²SCAN puts the magnetic metals Cr, Fe and Co too low in energy beside many of their compounds, so one that has been made can seem unstable, most of all where that element is among its competing phases.", "r²SCAN can give a metal moments that are too large, or that the real one lacks, and can choose the wrong order."], "caution": "The crystal's structure or ground state is in some doubt; see the notes after the results.", "values": {"anisotropy_constant_MJ_per_m3": 0.42, "anisotropy_energy_meV_per_magnetic_atom": 0.045, "easy_axis": "c", "direction_is_clear_of_the_k_point_error": true, "anisotropy_field_T": 1.6, "magnetic_hardness_parameter": 1.13, "bound_on_the_energy_product_kJ_per_m3": 82, "spin_magnetisation_T": 0.64, "orbital_moments_μB": {"spins along c": {"Co1": 0.031, "Co2": 0.035}, "spins along a": {"Co1": 0.02, "Co2": 0.032}}}, "structure": {"cell": {"a": 6.606, "c": 4.627}, "sites": [["Co", "4d", "1/3", "2/3", 0], ["Co", "6g", 0.2548, 0, 0.25], ["Si", "6g", 0.6092, 0, 0.25]], "relaxed_in": "r²SCAN", "starting_structure": "a calculated one from the Alexandria database"}, "ground_state": {"method": "r²SCAN", "program": "dft", "energy_above_hull_meV_per_atom": 47, "magnetic_order": "ferromagnetic"}, "notes_on_the_results": {"notes": ["Spin–orbit coupling is added to the collinear state by second variation. In r²SCAN the spin moments within atomic spheres are Co1 1.02, Co2 1.08, Si −0.03 μB.", "The easy axis is c. Spins at right angles to it, along a, cost 0.045 meV per magnetic atom more, so K = 0.42 MJ/m³, to within about 0.02 from the k-points and how they are summed.", "In meV per magnetic atom, the energy along a less that along c is made of +0.046 from spin–orbit coupling in second variation with smearing, −0.003 from removing the smearing and +0.003 from the dipolar fields between the atoms (without a sample's shape). Half the change in each element's spin–orbit energy is Co +0.044, Si +0.001. That splits what two elements cause together equally between them, and would add up to the first part if second order were exact.", "Orbital moments are means over a site's atoms, projected on orthogonalised (Löwdin) atomic orbitals, in second variation, and positive where parallel to the atom's spin.", "The dipolar part is summed over the spin density of the run without spin–orbit coupling. It leaves out each atom's field on itself, taking an atom to be all the points that lie nearest to it.", "In its projected form, r²SCAN sees the spin density only along the direction that is being tested, so a tilt of the spins away from that direction has no exchange field. Symmetry lets the spins cant when they lie along some of these directions. The projected form leaves out the energy of that canting, which can exceed the whole anisotropy, and reverse its sign.", "The finest k-mesh has 2,304 points. The directions' energies are summed on it by tetrahedra, which have no smearing but converge more slowly with the k-mesh. The density, the spin and orbital moments and the elements' shares have a Gaussian smearing of 0.1 eV. The PAW data and the cutoff, of 561 eV, are the defaults of the DFT code.", "The remaining notes are on the crystal's structure and ground state.", "Another structure of this formula, one built by analogy in space group Pbam, lies 41 meV per atom below the crystal."]}, "run_times": {"this_property": ["r²SCAN single point (16 atoms, 288 k-points, spin-polarised): 46 s on 4 vCPUs (Intel Xeon).", "NumPy and SciPy, dipolar sum over the spin density: 11 s on 4 vCPUs (Intel Xeon).", "r²SCAN single point with force-theorem magnetic anisotropy, continued from the converged state (16 atoms, 288 k-points, 2,304-point k-mesh for the non-self-consistent bands, spin-polarised): 5.1 min on 4 vCPUs (Intel Xeon).", "Together these used 24 vCPU-minutes."]}}